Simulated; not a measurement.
{"property": "migration barrier, by several methods", "host": "Y3Al5O12", "host_structure": "garnet", "defect": "interstitial Co", "charge": 0, "unpaired_electrons": 1, "definition": "The highest point of the lowest path that was found on which the guest can travel without end in at least one direction, counted from the defect's lowest form (a form is a relaxed local minimum), at a fixed charge and spin. As for diffusion in equilibrium, the path needn't pass through that form, though a guest that starts there has to get out of it first. The guest may take a host atom's site while that atom stays beside it (within 3.3 Å for the lowest form, unless the path has a lower one, and about 4.7 Å on the way, or 0.3 Å more in the larger cell). It leaves out the energy to form the defect, and any trapping at others. That path is r²SCAN's, for travel in all three dimensions. A rough first look in r²SCAN tried the charges +3, +2, +1 and 0. This one was taken as the lowest of those over part of the gap. It needn't be the stable one at a given Fermi level.", "in_every_method": "The structures are r²SCAN's, in fixed supercells on the host's r²SCAN lattice, and the other methods' values are at those. A method shares the doubts of those that it builds on. There is no zero-point, thermal or spin–orbit term, and the two functionals have no added dispersion term. The number of unpaired electrons is held.", "check_against_measurements": "The only measured barriers of interstitials in oxides were of H, Li and He in TiO₂, SnO₂ and In₂O₃. The methods agreed far better with each other than with those. The search can miss a lower form or path, which no later method would mend, and a measured barrier can include trapping or be along a harder direction.", "methods": [{"method": "r²SCAN", "program": "dft", "how": "Plane-wave PAW DFT, on the host's r²SCAN lattice, with the supercell fixed and all atoms free. Forms were relaxed from many starts and joined by climbing-image elastic bands, in r²SCAN at 420 eV, in 80 sites with one mean-value k-point. The search then went on from its low forms and hops in 320 sites with the Γ point. In all it took 96 relaxations and 65 bands in r²SCAN. r²SCAN's barrier is from single points on the deciding structures, at 520 eV with one mean-value k-point. Those runs were made earlier, and aren't among the times below.", "known_error": "It missed 5 measured barriers in oxides by 0.42 eV on average (at worst 1.16 too low).", "barrier_eV": 0.33}, {"method": "HSE06", "program": "dft", "how": "r²SCAN's value, plus the change from r²SCAN to HSE06 in self-consistent single points, in 80 sites at 520 eV with one mean-value k-point.", "known_error": "It missed 5 measured barriers in oxides by 0.44 eV on average (at worst 1.17 too low).", "barrier_eV": 0.37}, {"method": "RPA+ on r²SCAN's orbitals", "program": "dft", "how": "r²SCAN's value, plus the change from r²SCAN to exact exchange with random-phase correlation and a local short-range correction, evaluated once on r²SCAN's orbitals. That is for the whole cell of 80 sites at 500 eV, without the cores' correlation, at the one k-point (½, ½, 0).", "known_error": "It missed 5 measured barriers in oxides by 0.47 eV on average (at worst 1.16 too low). Another k-point moved its change by up to 0.24 eV in a test with a small gap, and by 0.03 or less in four others.", "barrier_eV": 0.36, "each_run_with_its_scf": ["13.0 minutes on 32 vCPUs, with 20 GiB", "15.5 minutes on 32 vCPUs, with 20 GiB"]}, {"method": "RPA+ on HSE06's orbitals", "program": "dft", "how": "HSE06's value, plus the change from HSE06 to exact exchange with random-phase correlation and a local short-range correction, evaluated once on HSE06's orbitals. That is for the whole cell of 80 sites at 500 eV, without the cores' correlation, at the one k-point (½, ½, 0).", "known_error": "It missed 5 measured barriers in oxides by 0.47 eV on average (at worst 1.16 too low). Other k-points moved its change by up to 0.05 eV in five hops in Si and Ge.", "barrier_eV": 0.37, "each_run_with_its_scf": ["18.0 minutes on 32 vCPUs, with 31 GiB", "21.1 minutes on 32 vCPUs, with 32 GiB"]}, {"method": "CCSD(T) embedded in RPA+", "program": "dft", "how": "The value in RPA+ on HSE06's orbitals, plus the change when coupled cluster with singles, doubles and perturbative triples replaces it for 41 electrons on and around 1 Co and 3 O, in the same cell and at the same k-point. It keeps about 8 to 11 virtual natural orbitals for each occupied one, with an MP2 correction for more. The rest of the crystal stays in RPA+.", "known_error": "It missed 5 measured barriers in oxides by 0.46 eV on average (at worst 1.13 too low). A larger region or more virtual orbitals moved it by up to 0.03 eV in five simple closed-shell hops.", "doubts": ["Some of these results are doubtful; see the notes after them."], "barrier_eV": 0.29, "each_run_with_its_scf_and_rpa": ["46.8 minutes on 32 vCPUs, with 37 GiB", "44.4 minutes on 32 vCPUs, with 37 GiB"], "notes_on_the_results": {"doubts": ["The program warned of embedding_open_shell_cut, as given below."]}}], "warnings_in_those_runs": {"correlation_precision": "With these settings, the correlated method runs partly below double precision.", "embedding_open_shell_cut": "Energy differences, such as spin gaps, can be wrong by several tenths of an eV."}, "structures": {"about": "r²SCAN's places in the smaller cell, in Å, of the atoms near the change, at the minimum and then at the saddle, where like atoms are paired by nearness. The saddle needn't lie beside the minimum, so the arrows needn't show a single hop, and an atom's periodic image may be nearer to the guest than the place that is shown. A star marks CCSD(T)'s region.", "unit_cell_ang": [[12.009, 0.0, 0.0], [0.0, 12.009, 0.0], [0.0, 0.0, 12.009]], "supercell_ang": [[-6.005, 6.005, 6.005], [6.005, -6.005, 6.005], [6.005, 6.005, -6.005]], "atoms": ["Co* 0.00 0.00 0.00 → -0.03 0.46 0.59", "O* 1.10 1.43 -0.29 → 1.24 1.15 -0.45", "O* -1.43 -1.10 0.29 → -1.33 -0.99 0.37", "O* -0.43 1.27 2.16 → -0.76 1.15 2.32", "Al -1.72 0.15 1.57 → -2.02 0.10 1.64", "Al 1.45 1.70 1.55 → 1.66 1.71 1.53", "Al -0.15 1.72 -1.58 → -0.13 1.65 -1.54", "Y 1.66 -1.66 0.00 → 1.61 -1.51 -0.01", "O -1.27 0.43 -2.17 → -1.27 0.42 -2.15", "O 2.03 -0.16 1.83 → 2.13 -0.18 1.88", "Al -1.70 -1.45 -1.55 → -1.65 -1.36 -1.49", "O 0.16 -2.03 -1.84 → 0.18 -1.93 -1.79", "O 0.76 3.46 1.19 → 0.82 3.37 1.17", "O -2.88 1.30 0.92 → -2.99 1.31 0.86", "O -1.30 2.87 -0.93 → -1.26 2.88 -0.95", "Y -1.62 3.13 1.49 → -1.61 3.07 1.48"]}, "run_times": ["r²SCAN single point, in the DFT code, 2 runs (81 atoms): 14 to 15 s each on 16 vCPUs (AMD EPYC).", "HSE06 single point, in the DFT code, 2 runs (81 atoms): 85 to 92 s each on 16 vCPUs (AMD EPYC).", "RPA+ single point on r²SCAN's orbitals, in the DFT code, 2 runs (81 atoms): 784 to 931 s each on 32 vCPUs (AMD EPYC).", "RPA+ single point on HSE06's orbitals, in the DFT code, 2 runs (81 atoms): 1,081 to 1,267 s each on 32 vCPUs (AMD EPYC).", "CCSD(T) within RPA+ single point on HSE06's orbitals, in the DFT code, 2 runs (81 atoms): 2,662 to 2,806 s each on 32 vCPUs (AMD EPYC)."]}